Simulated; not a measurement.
{"formula": "Sr2CoPtN", "space_group": "P4/mmm", "property": "altermagnetism and spin splitting", "method": {"name": "r²SCAN", "program": "dft", "known_error": "Its classing of a given order agreed with a second analysis for all 137 antiferromagnets in our tests, so it is as sure as the calculated order and structure."}, "notes": ["The values leave out spin–orbit coupling.", "The remaining notes are on the crystal's structure and ground state.", "r²SCAN can give a metal moments that are too large, or that the real one lacks, and can choose the wrong order."], "caution": "The crystal's structure or ground state is in some doubt; see the notes after the results.", "values": {"is_altermagnet": false, "largest_spin_moment_within_a_sphere_μB": 1.4}, "structure": {"cell": {"a": 5.331, "c": 3.557}, "sites": [["Sr", "2e", 0, 0.5, 0.5], ["Co", "1a", 0, 0, 0], ["Pt", "1c", 0.5, 0.5, 0], ["N", "1b", 0, 0, 0.5]], "relaxed_in": "r²SCAN", "starting_structure": "a calculated one from the Alexandria database"}, "ground_state": {"method": "r²SCAN", "program": "dft", "energy_above_hull_meV_per_atom": 52, "magnetic_order": "antiferromagnetic"}, "notes_on_the_results": {"notes": ["In the calculated order, spins are opposed in all of the Co–Co pairs at 3.56 Å. The real crystal's pattern can be another.", "It isn't an altermagnet, since a translation takes one spin's atoms to the other's, which makes the two spins' bands the same at every k-point. None of the orders that were searched is one.", "The remaining notes are on the crystal's structure and ground state.", "The ground state's bands, in r²SCAN, touch or overlap only slightly, and that functional can close a real gap.", "Spin–orbit coupling takes the ground state's density of states at the Fermi level from 0.03 to 0.08 per eV per atom."]}}